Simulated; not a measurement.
{"formula": "AgHgSI", "space_group": "Pmma", "property": "lattice thermal conductivity", "of": {"temperature_K": 600}, "method": {"name": "the phonons' Boltzmann equation with three-phonon, four-phonon and isotope scattering, and wave-like tunnelling between branches, on forces from r²SCAN+rVV10", "program": "The DFT code, phono3py 4.13 and FourPhonon 1.3, with our own scripts for the force constants", "known_error": "In our tests near 300 K, some in PBEsol, crystals that were too anharmonic for this method or had imaginary modes came out at 0.3 to 4 times the measured value."}, "notes": ["An element's sites are numbered in the order in which the structure lists them.", "Wavevectors q are in the reciprocal axes of the conventional cell.", "The values leave out spin–orbit coupling.", "The remaining notes are on the crystal's structure and ground state.", "r²SCAN+rVV10 puts Cu's and Ag's filled d levels too high, so such a compound's gap is typically 0.6 to 1.1 eV too narrow, and can close."], "caution": "Some of these results are doubtful; see the notes after them.", "values": {"conductivity_W_per_m_K": null}, "structure": {"cell": {"a": 9.77, "b": 4.659, "c": 10.083}, "sites": [["Ag", "4i", 0.0841, 0, 0.2859], ["Hg", "2b", 0, 0.5, 0], ["Hg", "2f", 0.25, 0.5, 0.7357], ["S", "4j", 0.006, 0.5, 0.7617], ["I", "2e", 0.25, 0, 0.0219], ["I", "2e", 0.25, 0, 0.5149]], "relaxed_in": "r²SCAN+rVV10", "starting_structure": "a measured one from the Crystallography Open Database"}, "ground_state": {"method": "r²SCAN+rVV10", "program": "dft", "energy_above_hull_meV_per_atom": 0, "magnetic_order": "none"}, "notes_on_the_results": {"notes": ["The conductivity isn't settled, since in displacements as large as thermal motion's at 600 K the cubic forces are 33.8% of the harmonic ones, and we trust force constants of the lattice at rest only up to 30%. The fitted force constants give no imaginary phonon.", "Its phonons' widths are on average 64.1% of their frequencies, counting none as over 100%, where we trust this perturbation theory only up to 8%. Without four-phonon scattering, whose calculated rates are unsure once they are so high, the mean width would be 27.8%. The solution itself came to 0.17 W/(m K), as a mean over directions. That and the figures below may be far off, and count as no values. In our tests, crystals that were too anharmonic mostly came out at 0.4 to 0.9 times their measured conductivities, but CuI at 4 times. The force constants were fitted to the forces in 86 randomly displaced supercells, with Born charges found by perturbation theory with r²SCAN.", "By direction, the solution came to 0.18 W/(m K) along a, 0.13 along b and 0.20 along c.", "The heat capacity is 1.43 MJ/(m³ K). In displacements as large as classical thermal motion's, the cubic forces are 34% of the harmonic ones. The strongest bonds set that figure, which says little of a loosely held atom. Over all the modes, most of which carry little heat, the phonons' widths are on average 64.1% of their frequencies, and would be 27.8% without four-phonon scattering. Four-phonon collisions make 62% of the scattering of those that carry the heat.", "Half of the heat is carried by phonons below 79 cm⁻¹, and nine tenths below 282, in a spectrum that reaches 343 and whose widest gap runs from 135 to 235. Half is carried by free paths of over 0.16 nm, in modes that hold 5.5% of the heat capacity. Half is carried by phonons that are faster than 0.85 km/s, and half by those that live longer than 0.19 ps. These medians follow whichever modes still carry the heat, so more scattering can raise them.", "By frequency, in steps of 50 cm⁻¹ from zero, the shares of the heat are 35, 36, 16, 0, 1, 5 and 7%. By branch, counted from the lowest at each wavevector, the first 6 carry 5, 5, 3, 0, 1 and 0%, and the other 42 together 85%.", "These are the 8 modes with the largest shares of the heat on this mesh of 455 wavevectors, each with its number of equivalent wavevectors, its frequency, speed and lifetime, and their joint share: branch 2 at q = (0, 1/13, 1/5), ×4, 11 cm⁻¹, 1.0 km/s, 1.7 ps, 1.8%; branch 2 at q = (1/7, 0, 1/5), ×4, 7 cm⁻¹, 1.1 km/s, 1.4 ps, 1.5%; branch 1 at q = (0, 1/13, 0), ×2, 5 cm⁻¹, 0.97 km/s, 3.1 ps, 1.4%; branch 3 at q = (0, 0, 1/5), ×2, 17 cm⁻¹, 2.3 km/s, 0.43 ps, 1.4%; branch 3 at q = (0, 1/13, 0), ×2, 15 cm⁻¹, 2.5 km/s, 0.39 ps, 1.2%; branch 1 at q = (0, 0, 1/5), ×2, 4 cm⁻¹, 0.44 km/s, 9.1 ps, 1.1%; branch 11 at q = (1/7, 6/13, 2/5), ×8, 40 cm⁻¹, 0.78 km/s, 1.1 ps, 0.8%; branch 2 at q = (0, 0, 1/5), ×2, 8 cm⁻¹, 1.1 km/s, 1.1 ps, 0.8%. The modes nearest Γ also stand for the longer waves that the mesh misses, so their shares, and those of the lowest frequencies, depend on the mesh. The four-phonon rates are sampled at random, so the lifetime and share of a mode that is scattered mostly that way can be far off.", "It would be 32% higher without four-phonon scattering, the same with one isotope of each element, and the same by relaxation times, which treat every collision as resisting the flow. Tunnelling between modes gives 92% of it, or 0.16 W/(m K), which is left out of the shares of the heat above. In grains of 100 nm, whose walls scatter every phonon, it is 0.17 W/(m K), or 100% as much. That includes 0.16 W/(m K) of tunnelling, which was calculated again with the walls' scattering added to the modes' widths. Of the heat in those grains, tunnelling aside, half is carried below 80 cm⁻¹ and nine tenths below 282, and the lowest three branches carry 13%. With tunnelling, the conductivity within such a grain is 0.18 W/(m K) along a, 0.13 along b and 0.20 along c. Tunnelling isn't calculated again for the mean values without four-phonon scattering and with one isotope of each element, but is held at 0.16 W/(m K).", "By the fitted force constants, the lowest optical mode at Γ is 18 cm⁻¹, with 76% of its kinetic energy on Ag and 15% on I (15% on I2); and the lowest mode of the waves that double the cell, at q = (0, 0, 1/2), is 6 cm⁻¹, moving the atoms mostly along b, with 42% of its kinetic energy on Hg (24% on Hg2 and 17% on Hg1), 29% on Ag and 23% on I (12% on I1 and 11% on I2). Under 40 cm⁻¹ the fit can be off by tens of cm⁻¹, and can hide a weak instability. A mode can be low because its atoms are heavy, so these shares needn't show which atom is held most loosely.", "At 600 K its phonons are strongly damped. Heat then also shifts their frequencies, which is left out, and can change the value by a third or more.", "In its harmonic spectrum, by frozen waves, a mode at Γ or on the zone's boundary is too soft, beside the calculation's noise, to be sure of its frequency or that it's real."]}, "run_times": {"this_property": ["Drawing of randomly displaced supercells: 2 s on 4 vCPUs (Intel Xeon).", "r²SCAN+rVV10 single point, 90 runs: from 11 s (48 atoms, 2×2×2 k-mesh) to 55 s (80 atoms, 2×2×2 k-mesh) on 16 vCPUs, summing to 34 min.", "r²SCAN DFPT permittivity and Born charges with their ground state (16 atoms, 32 k-points, further k-points of its own for the field's response): 36 s on 16 vCPUs (AMD EPYC).", "phono3py and FourPhonon, phonon Boltzmann transport with three-phonon scattering and randomly sampled four-phonon processes, after a fit of force constants to given forces (16 atoms, 455 three-phonon q-points): 2.8 min on 16 vCPUs (AMD EPYC).", "Together these used 10 vCPU-hours."]}}